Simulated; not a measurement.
{"formula": "Cs2CuAsO4", "space_group": "P2_1/m", "property": "electric field gradients and quadrupole couplings", "method": {"name": "r²SCAN", "program": "dft", "known_error": "In our tests on 74 crystals, 83 quadrupole couplings of various elements lay typically 10% from the measured ones, and within 25% four times in five, though small ones can be far off."}, "notes": ["The gradients are for atoms at rest. Vzz is the tensor's principal value of largest size. A coupling is the size of eQVzz/h, for the isotope's tabulated quadrupole moment Q (Stone, IAEA, INDC(NDS)-0833, 2021). A site's number counts its element's sites in the structure's order.", "The remaining notes are on the crystal's structure and ground state.", "r²SCAN puts Cu's and Ag's filled d levels too high, so such a compound's gap is typically 0.8 to 1.5 eV too narrow, and can close."], "caution": "Some of these results are doubtful; see the notes after them.", "values": {"sites": {"Cs1": {"Vzz_1e21_V_per_m2": -5.99, "asymmetry": 0.16, "isotope": "133Cs", "quadrupole_coupling_size_MHz": 0.497, "highest_NQR_line_MHz": 0.106}, "Cs2": {"Vzz_1e21_V_per_m2": 7.52, "asymmetry": 0.55, "isotope": "133Cs", "quadrupole_coupling_size_MHz": 0.624, "highest_NQR_line_MHz": 0.13}, "Cu": {"Vzz_1e21_V_per_m2": -9.61, "asymmetry": 0.41, "Vzz_axis": "towards a neighbouring O", "isotope": "63Cu", "quadrupole_coupling_size_MHz": 51.1, "highest_NQR_line_MHz": 26.3}, "As": {"Vzz_1e21_V_per_m2": -6.53, "asymmetry": 0.84, "isotope": "75As", "quadrupole_coupling_size_MHz": 49.1, "highest_NQR_line_MHz": 27.3}, "O1": {"Vzz_1e21_V_per_m2": 12.9, "asymmetry": 0.05, "isotope": "17O", "quadrupole_coupling_size_MHz": 8.0, "highest_NQR_line_MHz": 2.4}, "O2": {"Vzz_1e21_V_per_m2": 12.9, "asymmetry": 0.04, "isotope": "17O", "quadrupole_coupling_size_MHz": 8.0, "highest_NQR_line_MHz": 2.4}, "O3": {"Vzz_1e21_V_per_m2": 11.0, "asymmetry": 0.57, "isotope": "17O", "quadrupole_coupling_size_MHz": 6.78, "highest_NQR_line_MHz": 1.92}}}, "structure": {"cell": {"a": 6.471, "b": 6.252, "c": 8.51, "beta": 100.05}, "sites": [["Cs", "2e", 0.199, 0.25, 0.5217], ["Cs", "2e", 0.5579, 0.25, 0.1725], ["Cu", "2a", 0, 0, 0], ["As", "2e", 0.7545, 0.25, 0.7304], ["O", "2e", 0.5407, 0.25, 0.8165], ["O", "2e", 0.7015, 0.25, 0.5304], ["O", "4f", 0.0943, 0.5256, 0.2133]], "relaxed_in": "r²SCAN", "starting_structure": "a guess, made by putting other elements into another crystal's structure, and relaxing or resizing it with learned potentials"}, "ground_state": {"method": "r²SCAN", "program": "dft", "energy_above_hull_meV_per_atom": 0, "magnetic_order": "none"}, "notes_on_the_results": {"notes": ["By Löwdin's projections, Cu's d orbitals hold 9.64 electrons, and dxy + dx²−y² − (dxz + dyz)/2 − dz² is +0.31, with z along the axis of Vzz. These counts move charge from anions to cations, so they compare only between sites with like neighbours, and to about 0.03 electron. A positive imbalance makes Vzz more positive, but uneven p orbitals, which aren't counted, often outweigh it.", "Where the asymmetry is near 1, Vzz's sign and axis say little."]}, "run_times": {"this_property": ["r²SCAN single point with electric field gradients (16 atoms, 120 k-points): 13 s on 16 vCPUs (Intel Xeon).", "r²SCAN single point (16 atoms, 120 k-points): 15 s on 16 vCPUs (Intel Xeon).", "Together these used 7.5 vCPU-minutes."]}}